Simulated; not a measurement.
{"formula": "Mg2TeSe", "space_group": "P3m1", "property": "band gap", "method": {"name": "HSE06, without phonons or spin–orbit coupling, but for the values that name the coupling", "program": "dft", "known_error": "In our tests on 150 semiconductors to which it gave 1 to 4 eV, HSE06 missed the measured gap by 0.3 eV on average, and was up to about 1 eV too narrow in ionic ones."}, "notes": ["The change that spin–orbit coupling makes to the gap is from HSE06 made self-consistent with it.", "In our tests on 16 gaps under 4 eV, HSE06 with the coupling was 0.2 eV narrower than measured on average, and it can be 1 eV narrower in an ionic crystal."], "caution": "The crystal's structure or ground state is in some doubt; see the notes after the results.", "values": {"band_gap_eV": 2.67, "gap_type": "direct", "valence_top_at": "Γ", "conduction_bottom_at": "Γ", "least_direct_gap_eV": 2.67, "band_gap_with_spin_orbit_eV": 2.38, "least_direct_gap_with_spin_orbit_eV": 2.38}, "structure": {"cell": {"a": 4.38, "c": 7.116}, "sites": [["Mg", "1a", 0, 0, 0], ["Mg", "1b", "1/3", "2/3", 0.4598], ["Te", "1a", 0, 0, 0.6073], ["Se", "1b", "1/3", "2/3", 0.0989]], "relaxed_in": "r²SCAN+rVV10", "starting_structure": "a calculated one from the Alexandria database"}, "ground_state": {"method": "r²SCAN+rVV10", "program": "dft", "energy_above_hull_meV_per_atom": 35, "band_gap_eV": 2.39, "band_gap_with_spin_orbit_eV": 2.13, "magnetic_order": "none"}, "notes_on_the_results": {"notes": ["The remaining notes are on the crystal's structure and ground state.", "Another structure of this formula, one from Alexandria in space group I-42d, lies 12 meV per atom below the crystal."]}, "run_times": {"this_property": ["HSE06 single point, 2 runs (4 atoms): 10 s (108 k-points) and 10 s (36 k-points) on 16 vCPUs (AMD EPYC).", "HSE06+SOC single point (4 atoms, 36 k-points): 21 s on 16 vCPUs (AMD EPYC).", "Together these used 11 vCPU-minutes."]}}